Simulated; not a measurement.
{"material": "amorphous Zn₅₇Ga₂₂Sn₁₂In₉ oxide", "family": "amorphous oxide semiconductors", "design": {"base": "Zn", "second": "Sn", "second_percent": 12, "third": "Ga", "third_percent": 22, "fourth": "In", "fourth_percent": 9}, "nominal_atomic_percent": {"Ga": 9.67, "In": 3.96, "O": 56.04, "Sn": 5.27, "Zn": 25.05}, "method": "One cell of this glass, which learned potentials quenched from the melt and DFT then relaxed. One cell's values scatter about the glass's. Springs kept the hot anions from pairing. So fast a quench leaves more disorder than a real glass has, and the composition may really crystallise or unmix. VASP then calculated the cells in r²SCAN+rVV10 at one k-point, without spin. A cell counts as relaxed if no force is over 0.15 eV/Å. A learned potential proposes how the ions follow a strain or a field, and directions in which it slides are pinned. That can leave one cell's modulus a fifth too high. The moduli are Voigt's averages, an upper bound. Neighbours are counted within 1.32 times the cation's usual distance to its three nearest anions, and their means are over the cations. The mean bond length averages each kind of bond's median. The formation energy is from the elements' crystals and molecules, whose runs had their own cutoff and k-meshes, with no correction. The electrons' responses are plain r²SCAN's. The spectrum is of independent electrons on a finer mesh, with the empty bands raised by HSE06's shift. Tauc's line is fitted where α is 30,000 to 200,000 per cm, and no gap is given where it ends well below the cells' lowest transitions. The index is at 633 nm, from ε∞ in a finite field, with that spectrum's dispersion.", "check_against_measurements": {"summary": "Against measurements on dense films and bulk glasses of oxides and oxynitrides, this method's mean error, and its root-mean-square error in a change, were: density 1% low and 5% (45 cases); Young's modulus 18% low and 21% (29 cases); index 1% high and 3% (34 cases); dielectric constant κ 3% low and 37% (76 cases); Tauc gap 13% low and 23% (31 cases, and 1 with no value). Over amorphous materials of all sorts, they were 1% high and 2% for 50 bond lengths, and 1% high and 13% for 53 coordination numbers. No formation energy or thermal conductivity was compared.", "properties": {"density": {"bar": "met", "least_change_taken_as_resolved": "12%"}, "Young's modulus": {"bar": "missed, with an error in a change of 21% (23% among films), against a bar of 11% and 64% for predicting no change", "least_change_taken_as_resolved": "26%"}, "refractive index": {"bar": "missed, with an error in a change of 4.1% among films, against a bar of 3.5% and 19% for predicting no change", "least_change_taken_as_resolved": "7%"}, "dielectric constant κ": {"bar": "missed, with an error in a change of 37% (45% among films), against a bar of 15% and 90% for predicting no change", "least_change_taken_as_resolved": "57%"}, "mean bond length": {"bar": "missed, with an error in a change of 2.7% among films, against a bar of 2% and 22% for predicting no change", "least_change_taken_as_resolved": "4%"}, "mean coordination number": {"bar": "missed, with an error in a change of 13% (15% among films), against a bar of 10% and 69% for predicting no change", "least_change_taken_as_resolved": "17%"}}}, "atoms_in_the_cell": {"Ga": 8, "In": 4, "O": 55, "Sn": 6, "Zn": 25}, "density_g_per_cm3": 5.803, "youngs_modulus_gpa": 104.466, "mean_coordination": 4.535, "mean_bond_length_angstrom": 1.993, "formation_energy_ev_per_atom": -1.721, "bulk_modulus_gpa": 98.359, "shear_modulus_gpa": 39.481, "failures": [], "structure_from_the_learned_potential": {"cubic_cell_side_angstrom": 10.7, "positions_angstrom": {"Ga": [[10.154, 5.766, 1.588], [4.059, 7.257, 6.326], [3.495, 5.36, 3.68], [8.79, 5.368, 9.66], [6.165, 8.487, 2.479], [1.916, 6.99, 1.424], [8.15, 10.626, 3.804], [8.497, 2.21, 5.792]], "In": [[1.126, 6.461, 8.353], [0.945, 3.945, 5.66], [5.316, 10.644, 5.254], [0.639, 7.04, 4.624]], "O": [[1.982, 10.558, 10.442], [0.168, 6.026, 6.465], [3.567, 5.998, 1.864], [5.8, 0.439, 7.25], [2.556, 7.995, 0.023], [7.663, 4.154, 8.845], [8.045, 9.79, 9.354], [5.128, 1.675, 2.722], [10.624, 7.474, 0.853], [7.5, 1.861, 0.043], [2.954, 0.205, 7.732], [6.867, 3.428, 5.931], [2.777, 5.326, 9.536], [9.629, 3.653, 5.791], [3.709, 7.154, 4.545], [1.033, 8.866, 5.645], [7.079, 1.183, 4.801], [7.515, 3.759, 3.088], [0.391, 8.462, 8.546], [1.631, 2.08, 4.86], [5.657, 6.268, 10.188], [2.845, 7.619, 7.702], [4.374, 2.082, 5.238], [4.678, 5.702, 7.125], [1.833, 5.306, 4.455], [10.165, 10.274, 0.751], [4.887, 8.794, 9.588], [4.634, 0.702, 10.6], [6.634, 9.36, 4.071], [1.977, 3.308, 7.398], [3.0, 3.524, 2.686], [1.727, 0.754, 2.385], [4.988, 3.892, 0.615], [10.517, 5.006, 9.029], [1.201, 5.26, 1.212], [9.332, 9.171, 3.751], [10.388, 1.92, 9.705], [8.536, 9.183, 6.61], [9.81, 6.1, 3.37], [3.437, 10.507, 4.428], [2.183, 2.654, 10.455], [8.238, 6.995, 9.073], [1.486, 8.048, 2.9], [8.192, 1.676, 7.521], [5.308, 8.639, 6.435], [10.392, 2.443, 1.935], [9.596, 0.903, 4.873], [5.099, 4.699, 4.246], [7.118, 8.99, 0.989], [8.815, 4.876, 0.75], [4.402, 8.996, 2.089], [7.601, 6.29, 5.5], [8.027, 0.794, 2.238], [6.538, 6.715, 2.612], [4.755, 2.984, 8.582]], "Sn": [[8.146, 10.638, 0.455], [3.184, 1.654, 3.477], [2.936, 4.244, 0.78], [0.753, 1.289, 0.635], [6.008, 2.894, 4.098], [3.748, 9.681, 0.337]], "Zn": [[1.798, 9.334, 7.353], [9.029, 5.385, 6.37], [0.686, 9.014, 10.357], [5.88, 4.405, 9.56], [10.086, 9.752, 5.506], [5.578, 5.696, 1.366], [4.667, 9.805, 8.01], [7.888, 5.668, 3.535], [2.789, 1.62, 6.429], [8.52, 2.885, 1.672], [0.182, 1.558, 3.574], [5.65, 2.023, 0.867], [0.806, 3.329, 9.023], [3.105, 8.813, 3.671], [8.609, 2.478, 9.22], [6.773, 7.924, 10.02], [7.614, 10.564, 7.653], [7.155, 8.162, 5.662], [3.547, 4.365, 7.933], [9.187, 8.443, 8.33], [10.333, 8.818, 2.233], [3.952, 6.976, 9.474], [6.047, 5.203, 5.933], [3.478, 1.539, 9.285], [6.148, 2.366, 7.417]]}}, "structure_relaxed_by_dft": {"cubic_cell_side_angstrom": 10.669, "positions_angstrom": {"Ga": [[10.112, 5.726, 1.574], [4.052, 7.245, 6.307], [3.49, 5.367, 3.669], [8.752, 5.354, 9.62], [6.127, 8.451, 2.485], [1.907, 6.963, 1.415], [8.124, 10.586, 3.796], [8.472, 2.21, 5.766]], "In": [[1.135, 6.445, 8.346], [0.93, 3.949, 5.629], [5.297, 10.604, 5.251], [0.593, 7.029, 4.619]], "O": [[1.976, 10.524, 10.394], [0.164, 6.022, 6.47], [3.567, 5.986, 1.847], [5.777, 0.455, 7.238], [2.544, 7.964, 0.008], [7.645, 4.137, 8.767], [8.006, 9.729, 9.325], [5.107, 1.654, 2.717], [10.556, 7.437, 0.818], [7.476, 1.85, 0.018], [2.939, 0.214, 7.715], [6.844, 3.418, 5.92], [2.769, 5.306, 9.509], [9.589, 3.663, 5.777], [3.719, 7.154, 4.519], [1.063, 8.85, 5.61], [7.052, 1.179, 4.789], [7.491, 3.736, 3.081], [0.396, 8.44, 8.512], [1.607, 2.087, 4.834], [5.667, 6.247, 10.159], [2.84, 7.599, 7.687], [4.346, 2.093, 5.225], [4.672, 5.692, 7.124], [1.827, 5.321, 4.449], [10.13, 10.242, 0.744], [4.88, 8.766, 9.574], [4.628, 0.69, 10.573], [6.608, 9.33, 4.07], [1.966, 3.302, 7.363], [2.991, 3.516, 2.682], [1.737, 0.734, 2.364], [4.985, 3.878, 0.616], [10.487, 4.99, 9.01], [1.193, 5.226, 1.202], [9.307, 9.12, 3.752], [10.38, 1.881, 9.648], [8.521, 9.174, 6.573], [9.779, 6.074, 3.359], [3.414, 10.488, 4.443], [2.183, 2.644, 10.424], [8.202, 6.963, 8.983], [1.45, 8.02, 2.884], [8.197, 1.656, 7.496], [5.301, 8.625, 6.432], [10.373, 2.449, 1.903], [9.574, 0.898, 4.851], [5.088, 4.693, 4.248], [7.098, 8.96, 1.001], [8.75, 4.843, 0.74], [4.368, 8.983, 2.103], [7.605, 6.271, 5.519], [8.011, 0.799, 2.23], [6.526, 6.683, 2.628], [4.741, 2.983, 8.561]], "Sn": [[8.117, 10.602, 0.447], [3.166, 1.652, 3.472], [2.936, 4.23, 0.776], [0.763, 1.278, 0.622], [5.98, 2.886, 4.091], [3.728, 9.648, 0.343]], "Zn": [[1.795, 9.322, 7.341], [8.988, 5.361, 6.474], [0.677, 8.981, 10.326], [5.869, 4.396, 9.518], [10.086, 9.744, 5.49], [5.59, 5.659, 1.369], [4.656, 9.786, 8.006], [7.87, 5.635, 3.564], [2.762, 1.616, 6.409], [8.486, 2.867, 1.659], [0.175, 1.555, 3.543], [5.642, 2.014, 0.867], [0.815, 3.32, 8.994], [3.041, 8.808, 3.679], [8.609, 2.474, 9.182], [6.769, 7.915, 9.975], [7.586, 10.531, 7.631], [7.143, 8.132, 5.647], [3.531, 4.35, 7.893], [9.173, 8.416, 8.274], [10.267, 8.775, 2.207], [3.964, 6.949, 9.434], [6.044, 5.196, 5.934], [3.478, 1.54, 9.258], [6.146, 2.367, 7.417]]}}, "run_times": ["melt and quench on the learned potential PET-MAD-S 1.6 (with VASP's single points, to correct its pressure), 6 runs (98 to 105 atoms): 1,734 to 3,322 s each on 16 vCPUs (AMD EPYC, Intel Xeon).", "r²SCAN+rVV10 relaxation in VASP, 6 runs (98 to 105 atoms): 714 to 1,609 s each on 16 vCPUs (AMD EPYC, Intel Xeon).", "r²SCAN response to a field in VASP, 4 runs (100 to 105 atoms): 1,622 to 4,188 s each on 16 vCPUs (AMD EPYC, Intel Xeon).", "r²SCAN+rVV10 force constants in VASP, 4 runs (100 to 105 atoms): 1,410 to 2,276 s each on 16 vCPUs (AMD EPYC, Intel Xeon).", "r²SCAN+rVV10 elastic constants in VASP, 6 runs (98 to 105 atoms): 2,951 to 10,696 s each on 16 vCPUs (AMD EPYC, Intel Xeon).", "HSE06 levels in VASP, 4 runs (100 to 105 atoms): 266 to 402 s each on 16 vCPUs (AMD EPYC, Intel Xeon).", "r²SCAN optical spectrum in VASP, 4 runs (100 to 105 atoms): 1,476 to 3,177 s each on 16 vCPUs (AMD EPYC, Intel Xeon)."]}